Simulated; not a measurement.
{"formula": "MnNiGa2", "space_group": "P4/mmm", "property": "magnetic moments under pressure", "method": {"name": "r²SCAN, from cells of slightly less and more volume with the shape and atoms relaxed, at 0 K", "program": "dft", "known_error": "In our tests of r²SCAN on three strongly magnetic metals, the net moment's fall with pressure was within 12% of the measured one in two of them, but three times too small in YFe₂, and in 29 crystals whose d ln m/d ln V was 1 or more, another meta-GGA found no magnetic order in half, and typically differed by a factor of two in the rest."}, "notes": ["The remaining notes are on the crystal's structure and ground state.", "r²SCAN can give a metal moments that are too large, or that the real one lacks, and can choose the wrong order."], "structure": {"cell": {"a": 2.775, "c": 6.706}, "sites": [["Mn", "1a", 0, 0, 0], ["Ni", "1b", 0, 0, 0.5], ["Ga", "2h", 0.5, 0.5, 0.2693]], "relaxed_in": "r²SCAN", "starting_structure": "a calculated one from the Alexandria database"}, "values": {"log_moment_slope_with_log_volume": 1.1, "hydrostatic_bulk_modulus_GPa": 122}, "ground_state": {"method": "r²SCAN", "program": "dft", "energy_above_hull_meV_per_atom": 62, "magnetic_order": "ferromagnetic"}, "notes_on_the_results": {"notes": ["With 2% less and more volume (steps of 0.02 in ln V), and the shape and atoms relaxed, in the same magnetic order, the pressure changes by +2.54 and −2.34 GPa, which is a bulk modulus of 122 GPa. Each 1% of volume changes a by 0.36% and c by 0.29%.", "The integral of the spin density's size, which is 0.94 μB per atom, changes by −2.27% when squeezed and by +2.15% when stretched, so d ln m/d ln V is 1.10. The net moment changes by −0.084 and +0.073 μB per formula unit."]}, "run_times": {"this_property": ["r²SCAN relaxation in a fixed cell, 7 runs (4 atoms, 4,046 k-points, spin-polarised): from 6 s (1 step) to 20 s (3 steps) on 16 vCPUs, summing to 94 s."]}}